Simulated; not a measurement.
{"formula": "Rb3TlI4", "space_group": "I4/mmm", "property": "relaxed structure and formation energy", "method": {"name": "r²SCAN+rVV10", "program": "our DFT code"}, "notes": ["A learned potential took the relaxation's first steps, and DFT finished it. No distortion of lower symmetry was looked for, except any that an order of spins or orbitals brings, so the crystal may be unstable against one.", "The values with spin–orbit coupling rest on a further run, with no atom moved. All the others leave it out. In our tests on six compounds, our DFT code and VASP differed by 0.01 eV per atom on average in the coupling's effect on the formation energy.", "The hull is built from a list of measured and predicted phases of these elements, in the same method. Most of those were relaxed by a learned potential and then loosely by DFT, which in a few left the potential's cell as it was.", "Without spin–orbit coupling, which lowers free atoms of Tl, Pb, Bi and Po, the cohesive energy is too high.", "A label such as Rb1 counts that element's sites, in the structure's order.", "The formation energy is relative to bcc Rb, hcp Tl and solid I₂.", "Our list of phases has no other structure of this formula, so none was compared.", "Without spin–orbit coupling, the gap in r²SCAN+rVV10 of a halide of Tl or Pb is typically about 10% too narrow.", "With spin–orbit coupling a gap in r²SCAN+rVV10 is usually too narrow, so it needn't be nearer the real one than the gap without."], "values": {"formation_energy_eV_per_atom": -1.455, "energy_above_hull_meV_per_atom": 9, "cohesive_energy_eV_per_atom": 2.79, "band_gap_eV": 3.44, "gap_is_direct": false, "least_direct_gap_eV": 3.45, "density_g_per_cm3": 4.29, "volume_Å3_per_atom": 46.89, "magnetic_order": "none", "formation_energy_with_spin_orbit_eV_per_atom": -1.422, "band_gap_with_spin_orbit_eV": 2.83, "least_direct_gap_with_spin_orbit_eV": 2.83, "dimensions_of_bonding": 3, "is_polar": false, "nearest_neighbours_Å": {"Tl–I": 3.52, "Rb–I": 3.61}, "neighbours": {"Rb1": "6 I (4 at 3.61 and 2 at 3.69 Å) [RbI₆ octahedron]", "Rb2": "6 I at 3.61 Å [RbI₆ octahedron]", "Tl": "6 I (2 at 3.52 and 4 at 3.61 Å) [TlI₆ octahedron]", "I1": "4 Rb at 3.61 Å and 2 Tl at 3.61 Å", "I2": "1 Tl at 3.52 Å and 5 Rb (4 at 3.61 and 1 at 3.69 Å)"}, "lowest_mixture_of_other_formulas": [{"formula": "RbI", "space_group": "Fm-3m", "share_of_atoms": 0.75, "formation_energy_eV_per_atom": -1.71, "structure_is_from": "the Materials Project"}, {"formula": "TlI", "space_group": "Cmcm", "share_of_atoms": 0.25, "formation_energy_eV_per_atom": -0.724, "structure_is_from": "the Materials Project"}], "energy_above_that_mixture_meV_per_atom": 9}, "structure": {"cell": {"a": 7.21, "c": 14.431}, "sites": [["Rb", "2a", 0, 0, 0], ["Rb", "4d", 0, 0.5, 0.25], ["Tl", "2b", 0, 0, 0.5], ["I", "4c", 0, 0.5, 0], ["I", "4e", 0, 0, 0.256]], "relaxed_in": "r²SCAN+rVV10", "before_relaxation": {"source": "a calculated one from the Alexandria database", "space_group": "I4/mmm", "cell": {"a": 7.378, "c": 14.784}, "sites": [["Rb", "2a", 0, 0, 0], ["Rb", "4d", 0, 0.5, 0.25], ["Tl", "2b", 0, 0, 0.5], ["I", "4c", 0, 0.5, 0], ["I", "4e", 0, 0, 0.2572]]}}, "repeats": [{"of": "relaxation and ground state", "report": ["VASP relaxed Rb₃TlI₄ again in r²SCAN+rVV10, from our DFT code's structure but with its own starting spins, with VASP's own PAW files and energies of the elements. Our DFT code's values are in brackets.", "It has space group I4/mmm, with a = 7.224 Å (7.210 Å), c = 14.458 Å (14.431 Å), and no atom shifted by more than 0.002 Å within the cell.", "Formation energy: −1.455 eV per atom (−1.455).", "Volume: 47.15 Å³ per atom (46.89).", "Gap: 3.45 eV (3.44)."], "run_times": {"this_calculation": ["The learned potential PET-OMat, finite-difference Hessian to precondition DFT's relaxation, 2 runs (8 atoms): 10 s each on 4 vCPUs (AMD EPYC)."]}}], "notes_on_the_results": {"notes": ["Through its 6 I, Tl shares corners with 4 Tl (Tl–I–Tl 180°). That count leaves out Rb.", "The relaxed crystal is itself among the listed phases, one from Alexandria.", "No moments survive from a start with parallel spins.", "The band gap is indirect, from the zone-boundary point k = (0.5, 0.5, 0.5) to the zone-boundary point k = (0.5, 0.5, 0). At their nearest, the two edges' k-points lie 0.22 Å⁻¹ apart. The least direct gap lies at the zone-boundary point k = (0.5, 0.5, 0). Here k is in the reciprocal axes of the conventional cell."], "on_the_method": {"known_error": "On compounds with a large volume per atom in our tests, it missed measured formation enthalpies by 0.06 eV per atom and volumes by 1.7% on average. Its competing phases and elements may have used any of our builds. Put on one zero, their energies agreed within 0.13 meV per atom in nine of ten, but about one magnetic run in fifty ended in another state."}}, "run_times": {"relaxation_and_ground_state": ["The learned potential PET-MAD, first guess at the structure, which DFT may not use (8 atoms): 11 s on 4 vCPUs (AMD EPYC).", "Our DFT code, r²SCAN+rVV10 single point, 2 runs (8 atoms): 8 s (16 k-points) and 16 s (32 k-points, spin-polarised) on 4 vCPUs (Intel Xeon).", "Our DFT code, r²SCAN+rVV10 relaxation (8 atoms, 32 k-points, 5 steps): 13 s on 4 vCPUs (Intel Xeon).", "Our DFT code, r²SCAN+rVV10 relaxation (8 atoms, 5×5×5 k-mesh, 3 steps): 6 s on 16 vCPUs (AMD EPYC).", "Our DFT code, r²SCAN+rVV10 single point with band energies, 3 runs (8 atoms, 32 k-points): from 10 s (bands at 6 k-points) to 20 s (bands at 27 k-points) on 4 vCPUs (Intel Xeon), summing to 50 s.", "Our DFT code, r²SCAN+rVV10+SOC single point with band energies, 2 runs (8 atoms, 16 k-points): 8 s (bands at 8 k-points) and 14 s (with a search for the band edges over many further k-points) on 16 vCPUs (Intel Xeon).", "Together these used 14 vCPU-minutes."]}}